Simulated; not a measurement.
{"formula": "C2H20CuLi2N6O22P6", "space_group": "P-1", "property": "effective masses", "method": {"name": "r²SCAN+rVV10 without spin–orbit coupling or phonons, as the bare bands' conductivity masses, averaged over each edge's carriers at 300 K", "program": "The DFT code and BoltzTraP2 26.3.1", "known_error": "We have no test on magnets or on bands as narrow as its electrons' and holes', whose masses depend strongly on the functional, and whose real carriers often hop as small polarons."}, "notes": ["A carrier's mass is the harmonic mean over directions.", "The distance to the next band is the least at one k-point, among the states within 0.1 eV of the edge.", "A density-of-states mass is that of one band with both spins which would hold as many carriers.", "The moments are held in their order, which a real crystal may have lost at 300 K. Another order, even of nearly the same energy, can halve or double a heavy mass.", "Values are capped at 50 mₑ. A heavier mass is only rough, and the interpolation's noise can make it far too light.", "Coordinates of k are in the reciprocal axes of the conventional cell.", "The remaining notes are on the crystal's structure and ground state.", "r²SCAN binds monovalent Cu in oxides too weakly against divalent Cu and the metal, by about 0.1 eV for each Cu atom in our test against measurement. So it makes Cu₂O unstable against CuO and Cu, though the real one is stable.", "Without a U, the gap in r²SCAN+rVV10 of a compound with moments on an open d shell can be several times too narrow.", "r²SCAN+rVV10 can choose the wrong magnetic order, or give one to a crystal that really has none."], "caution": "Some of these results are doubtful; see the notes after them.", "structure": {"cell": {"a": 7.379, "b": 9.23, "c": 9.345, "alpha": 85.72, "beta": 71.87, "gamma": 71.29}, "sites": [["Li", "2i", 0.3213, 0.4436, 0.353], ["Cu", "1a", 0, 0, 0], ["C", "2i", 0.2558, 1.0033, 0.4558], ["P", "2i", 0.0721, 0.4868, 0.7115], ["P", "2i", 0.1757, 0.7066, 0.158], ["P", "2i", 0.2322, 0.6771, 0.8444], ["O", "2i", 0.0265, 0.338, 0.7973], ["O", "2i", 0.0461, 0.8128, 0.8799], ["O", "2i", 0.1171, 0.8771, 0.1453], ["O", "2i", 0.1228, 0.3906, 0.2776], ["O", "2i", 0.1751, 0.5282, 0.8237], ["O", "2i", 0.222, 0.4343, 0.5629], ["O", "2i", 0.2965, 0.6263, 0.9948], ["O", "2i", 0.3004, 0.6392, 0.2586], ["O", "2i", 0.3212, 0.0126, 0.8621], ["O", "2i", 0.3855, 0.2295, 0.0088], ["O", "2i", 0.4118, 0.6858, 0.7208], ["N", "2i", 0.2036, 0.0659, 0.3357], ["N", "2i", 0.2636, 0.0916, 0.5586], ["N", "2i", 0.3018, 0.8529, 0.4725], ["H", "2i", 0.1535, 0.1813, 0.3286], ["H", "2i", 0.1768, 0.0024, 0.2651], ["H", "2i", 0.2412, 0.2049, 0.5427], ["H", "2i", 0.2964, 0.0482, 0.6542], ["H", "2i", 0.3004, 0.7838, 0.3935], ["H", "2i", 0.2792, 0.287, 0.0954], ["H", "2i", 0.3317, 0.098, 0.9126], ["H", "2i", 0.3495, 0.803, 0.5606], ["H", "2i", 0.4229, 0.9242, 0.8835], ["H", "2i", 0.4219, 0.3065, 0.9404]], "relaxed_in": "r²SCAN+rVV10", "starting_structure": "a measured one from the Crystallography Open Database"}, "values": {"electron_mass_mₑ": "over 50", "electron_masses_by_direction_mₑ": {"at 6° from the normal to the ac plane": "over 50", "at 6° from a": "over 50", "normal to the ab plane": "over 50"}, "electron_density_of_states_mass_mₑ": 13, "effective_density_of_conduction_states_at_300_K_per_cm3": 1.2e+21, "conduction_bottom_at": "zone-boundary point k = (0, 0.5, −0.5)", "distance_to_the_next_conduction_band_of_its_spin_eV": 3.09, "distance_to_the_conduction_bottom_of_the_other_spin_eV": 3.09, "hole_mass_mₑ": "over 50", "hole_masses_by_direction_mₑ": {"at 4° from [10−1]": "over 50", "at 10° from [101]": "over 50", "normal to the ac plane": "over 50"}, "hole_density_of_states_mass_mₑ": 14, "effective_density_of_valence_states_at_300_K_per_cm3": 1.3e+21, "valence_top_at": "zone-boundary point k = (0, 0.5, −0.5)", "distance_to_the_next_valence_band_of_its_spin_eV": 0.86, "distance_to_the_valence_top_of_the_other_spin_eV": 0.6}, "ground_state": {"method": "r²SCAN+rVV10", "program": "dft", "energy_above_hull_meV_per_atom": 39, "magnetic_order": "ferromagnetic", "kind_of_order_is_decided_in_this_method": false}, "notes_on_the_results": {"notes": ["Electrons, whose edge lies at the zone-boundary point k = (0, 0.5, −0.5): 110 mₑ at 6° from the normal to the ac plane, 720 at 6° from a and 56000 normal to the ab plane, with a harmonic mean of 280. Their density-of-states mass, that of one band with both spins which would hold as many carriers as all their valleys do, is 13.5 mₑ. At the edge's own wavevector, the next band of its spin lies 3.99 eV higher. Among the states within 0.1 eV of the edge, that vertical distance falls to about 3.09 eV. The other spin's edge lies about 3.09 eV higher.", "Holes, whose edge lies at the zone-boundary point k = (0, 0.5, −0.5): 110 mₑ at 4° from [10−1], 990 at 10° from [101] and 11000 normal to the ac plane, with a harmonic mean of 290. Their density-of-states mass, that of one band with both spins which would hold as many carriers as all their valleys do, is 13.6 mₑ. At the edge's own wavevector, the next band of its spin lies 0.93 eV lower. Among the states within 0.1 eV of the edge, that vertical distance falls to about 0.86 eV. The other spin's edge lies about 0.60 eV lower.", "HSE06 puts the conduction bottom at zone-boundary point k = (0.5, 0.5, 0), so the electrons' masses may differ from these.", "HSE06 puts the valence top at zone-boundary point k = (0.5, 0.5, 0), so the holes' masses may differ from these.", "The gap of these bands, 1.31 eV, is well under HSE06's, 4.11, but HSE06 can overstate the gaps of such compounds, so either may be the nearer.", "The remaining notes are on the crystal's structure and ground state.", "The magnetic order is undecided, since the lowest states are too close to rank with confidence. The spins lie 7.4 Å or more apart and hardly couple, so they would be paramagnetic at all but the lowest temperatures."]}, "run_times": {"this_property": ["r²SCAN+rVV10 single point with band energies, 4 runs (59 atoms, 80 k-points, spin-polarised): from 61 s (bands at 36 k-points) to 3.0 min (bands at 320 k-points) on 16 vCPUs (AMD EPYC), summing to 8.0 min.", "BoltzTraP2, band interpolation and Boltzmann transport (59 atoms, 2 bands, 61 irreducible k-points): 2 s on 4 vCPUs (Intel Xeon).", "Together these used 2.1 vCPU-hours."]}}